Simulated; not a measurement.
{"formula": "Sr2YSe3", "space_group": "P-3m1", "property": "plasma frequency and Fermi velocity", "method": {"name": "r²SCAN+rVV10", "program": "The DFT code and BoltzTraP2 26.3.1", "known_error": "In our tests on 28 metals, its plasma frequencies missed the measured ones by 13% in the median and were mostly too high, most of all in the magnets Fe and FeSn, at 1.7 and 2.6 times the measured."}, "notes": ["BoltzTraP2 interpolated the bands from 1103 irreducible k-points. The sums over the Fermi surface are at 300 K, without spin–orbit coupling. The plasma frequency is Drude's, unscreened. All electrons are taken to have one mean free path λ, which isn't calculated. Correlations that make electrons heavier are left out."], "values": {"plasma_frequency_eV": 3.09, "rms_fermi_velocity_1e5_m_per_s": 6.29, "resistivity_times_mean_free_path_1e-16_ohm_m2": 32.9, "lowest_plasma_frequency_eV": 1.5, "highest_plasma_frequency_eV": 3.63, "resistivity_times_mean_free_path_along_best_axis_1e-16_ohm_m2": 23.9, "resistivity_times_mean_free_path_along_worst_axis_1e-16_ohm_m2": 137}, "structure": {"cell": {"a": 4.247, "c": 10.604}, "sites": [["Sr", "2d", "1/3", "2/3", 0.3273], ["Y", "1a", 0, 0, 0], ["Se", "1b", 0, 0, 0.5], ["Se", "2d", "1/3", "2/3", 0.8493]], "relaxed_in": "r²SCAN+rVV10", "starting_structure": "a calculated one from the Open Quantum Materials Database"}, "ground_state": {"method": "r²SCAN+rVV10", "program": "dft", "energy_above_hull_meV_per_atom": 24, "magnetic_order": "none"}, "notes_on_the_results": {"notes": ["The plasma frequency is 3.63 eV in the ab plane and 1.50 along c, with a root mean square of 3.09. On their own k-mesh, these sums have 0.25 states per eV and atom at the Fermi level.", "The resistivity times λ is 23.9 × 10⁻¹⁶ Ω m² in the ab plane and 137 along c, with a harmonic mean of 32.9."]}, "run_times": {"this_property": ["r²SCAN+rVV10 single point with band energies (6 atoms, 243 k-points, bands at 68 k-points): 15 s on 4 vCPUs (AMD EPYC).", "r²SCAN+rVV10 single point with band energies, 6 runs (6 atoms, 243 k-points): from 9 s (bands at 168 k-points) to 16 s (bands at 1,103 k-points) on 16 vCPUs (AMD EPYC), summing to 65 s.", "BoltzTraP2, band interpolation and Boltzmann transport, 4 runs (6 atoms, 2 bands): from 3 s (68 irreducible k-points) to 8 s (1,103 irreducible k-points) on 4 vCPUs (AMD EPYC), summing to 18 s.", "Together these used 20 vCPU-minutes."]}}